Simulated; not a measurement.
{"formula": "Sc12Co6Zn", "space_group": "Im-3", "property": "plasma frequency and Fermi velocity", "method": {"name": "r²SCAN", "program": "The DFT code and BoltzTraP2 26.3.1", "known_error": "In our tests on 28 metals, its plasma frequencies missed the measured ones by 13% in the median and were mostly too high, most of all in the magnets Fe and FeSn, at 1.7 and 2.6 times the measured."}, "notes": ["BoltzTraP2 interpolated the bands from 98 irreducible k-points. The sums over the Fermi surface are at 300 K, without spin–orbit coupling. The plasma frequency is Drude's, unscreened. All electrons are taken to have one mean free path λ, which isn't calculated. Correlations that make electrons heavier are left out.", "These are the figures of the magnetic order that is given, and can change much with that order.", "The remaining notes are on the crystal's structure and ground state.", "r²SCAN puts the magnetic metals Cr, Fe and Co too low in energy beside many of their compounds, so one that has been made can seem unstable, most of all where that element is among its competing phases.", "r²SCAN can give a metal moments that are too large, or that the real one lacks, and can choose the wrong order."], "structure": {"cell": {"a": 8.937}, "sites": [["Sc", "24g", 0, 0.1935, 0.2942], ["Co", "12e", 0.1201, 0, 0.5], ["Zn", "2a", 0, 0, 0]], "relaxed_in": "r²SCAN", "starting_structure": "a calculated one from the Alexandria database"}, "values": {"plasma_frequency_eV": 1.72, "rms_fermi_velocity_1e5_m_per_s": 1.55, "resistivity_times_mean_free_path_1e-16_ohm_m2": 28.8, "spin_polarisation_of_current_percent": 4}, "ground_state": {"method": "r²SCAN", "program": "dft", "energy_above_hull_meV_per_atom": 77, "magnetic_order": "ferrimagnetic"}, "notes_on_the_results": {"notes": ["The mean plasma frequency is 1.24 eV for the majority spin and 1.19 eV for the minority spin, which add in squares. In these sums the two spins have 0.34 and 0.54 states per eV and atom, with root-mean-square velocities of 1.79 and 1.38 × 10⁵ m/s. With one relaxation time, the current's spin polarisation is 4%, in favour of the majority spin."]}, "run_times": {"this_property": ["r²SCAN single point with band energies, 5 runs (19 atoms, 256 k-points, spin-polarised): from 61 s (bands at 45 k-points) to 7.3 min (bands at 320 k-points) on 16 vCPUs (Intel Xeon), summing to 14 min.", "BoltzTraP2, band interpolation and Boltzmann transport, 3 runs (19 atoms): from 5 s (22 bands, 98 irreducible k-points) to 7 s (21 bands, 45 irreducible k-points) on 4 vCPUs (AMD EPYC), summing to 19 s.", "Together these used 3.8 vCPU-hours."]}}